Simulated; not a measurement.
{"step": "CH3CO* → CH3C* + O*", "face": "Mo(111)", "about": "Part of a network of reactions for the thermal atomic layer deposition of Mo on itself. The slab was cut from the crystal at rev-vdW-DF2's lattice (a = 3.149 Å), and is 9.7 Å thick, with its lowest 50% of atoms held. In rev-vdW-DF2 its surface energy is 8% above that of the lowest face that was tried, (110). In rev-vdW-DF2's tests of this slab with Cl, CO and an adatom, a finer k-mesh than the energies' moved an energy of adsorption by up to 0.03 eV (1.5%), a wider cell (where the site was the same) by 0.010 eV (0.6%), and more held layers by 0.06 eV (3.7%), where the percentages are of those energies' mean size.", "method": "Plane-wave PAW DFT in our DFT code. rev-vdW-DF2 made the structures and vibrations, from starts that learned potentials proposed, and r²SCAN+rVV10, optB88-vdW and RPBE are single points on those structures. optB88-vdW is close kin to rev-vdW-DF2, so their agreement shows little, and RPBE has no dispersion, so it binds large fragments too weakly. A star marks what is adsorbed. Each fragment is alone in its cell on a clean face, where a film that grows is crowded and rough. Energies are electronic, with no zero-point energy unless they say so. The slab is Mo84, with its lowest 42 atoms held, in a cell of 1.20 nm² by 27.5 Å, with a dipole correction. Its k-mesh is 2×2 shifted for structures and 3×3 shifted for energies, which are extrapolated from a Gaussian smearing of 0.2 eV. Each energy had a search for lower electronic states. rev-vdW-DF2's also tested for a magnet, and the other methods have spin only where it found one. Wavenumbers are with the slab held still, so by the reduced mass the stretch of a bond to one of its atoms is too low, by up to about half where that atom is much the lighter. Reactants and products are each at their lowest found, and apart, from runs that aren't among those timed here. Atoms count as bonded within 1.22 times the sum of their covalent radii plus 0.1 Å, and hollows of different stacking aren't told apart.", "search": "The learned potential PET-MAD began 18 scans and 40 guesses with the bonds half made, and refined the lowest, which it also tried at 24 other places. Another learned potential climbed from 32 copies of the lowest tops. DFT tried 3 of the lowest paths, and a lower one may exist. Moves between sites and conformers are taken to be faster than the step. One calculator jumped between all these structures, which is the likely cause of any warning on its trajectory's energy.", "known_errors": ["Against 15 barriers of small molecules on Ru, Rh, Ir and NiAl, derived from measurements (three are those of functionals that match molecular beams, one of them RPBE), the mean absolute error was 0.41 eV (46% of the mean size) in rev-vdW-DF2, 0.50 (55%) in r²SCAN+rVV10, 0.35 (39%) in optB88-vdW and 0.16 (18%) in RPBE. On average rev-vdW-DF2 put the 7 from the gas 0.56 eV (77%) too low, the 5 splittings on the surface 0.29 eV (31%) too low and the 3 recombinations 0.28 eV (22%) too high. In rev-vdW-DF2, 29 differences between them of over 0.2 eV (0.87 on average) were 58% off, and 86% had the right sign. So rev-vdW-DF2 missed our pass mark (0.2 eV and 25%, with differences under 50% off and 85% right in sign). RPBE met it. Trends between faces are barely tested. No measured case had a halogen, a precursor or a large ligand, or was on Mo or a silicide.", "A random 162 steps were searched again on PET-MAD alone, about three times as hard and from another seed. In rev-vdW-DF2 its top was over 0.1 eV lower (about 14% of a typical barrier) in 24, and that much higher in 11. Only 10 of the lower ones were converged saddles that lead to the products, and those were at most 0.5 eV lower.", "As a test of the program alone, VASP made r²SCAN+rVV10 single points on the same structures for 1099 steps of smaller fragments without spin. Its barriers differed from our DFT code's by a mean 0.004 eV (0.6% of their mean size), and by at most 0.03."], "outcome": "The top is a saddle that was converged on DFT's forces, with a negative curvature along its mode. DFT relaxations from its two sides gave the structures before and after it. Those could stop at 0.05 eV/Å, so either may be a shelf and no true minimum.", "top_above_the_reactants_eV": {"rev-vdW-DF2": 0.37, "r²SCAN+rVV10": 0.39, "optB88-vdW": 0.42, "RPBE": 0.64, "range": "0.27 eV, 59% of their mean size (0.05 eV without RPBE)"}, "reaction_energy_eV": {"rev-vdW-DF2": -1.35, "r²SCAN+rVV10": -1.42, "optB88-vdW": -1.26, "RPBE": -0.96, "range": "0.46 eV, 37% of their mean size (0.16 eV without RPBE)", "signs": "agree"}, "rates": {"about": "By transition-state theory, at kT/h over the highest in free energy of the top and the two sides, with no tunnelling, diffusion or count of equivalent paths. Where two fragments meet, a constant is per site, and is to be multiplied by both coverages. The adsorbate's atoms vibrate harmonically on a rigid slab, with imaginary modes and those under 50 cm⁻¹ raised to that, which understates the entropy of what is loosely bound.", "°C": [200, 300, 400], "forward": {"rev-vdW-DF2_zero_point_change_to_the_top_eV": -0.07, "rev-vdW-DF2_prefactor_over_the_top_at_300_°C_per_s": "7.9e+12", "log10_rate_constant_per_s": {"rev-vdW-DF2": [9.6, 10.2, 10.7], "r²SCAN+rVV10": [9.4, 10.1, 10.6], "optB88-vdW": [9.1, 9.8, 10.3], "RPBE": [6.7, 7.8, 8.6], "range": [2.9, 2.4, 2.1], "range_without_RPBE": [0.5, 0.4, 0.4]}}, "backward": {"rev-vdW-DF2_zero_point_change_to_the_top_eV": -0.01, "rev-vdW-DF2_prefactor_over_the_top_at_300_°C_per_s": "2.3e+13", "log10_rate_constant_per_s": {"rev-vdW-DF2": [-4.9, -1.7, 0.6], "r²SCAN+rVV10": [-5.7, -2.4, 0.0], "optB88-vdW": [-4.4, -1.2, 1.0], "RPBE": [-3.6, -0.6, 1.5], "range": [2.1, 1.8, 1.5], "range_without_RPBE": [1.3, 1.2, 1.0]}}}, "in_rev-vdW-DF2": {"apart": {"CH3CO*": "C to 2 Mo; O to 2 Mo", "CH3C*": "C to 4 Mo; C to 1 Mo", "O*": "O to 4 Mo"}, "along_the_path": {"before": {"eV_against_the_top_on_the_structures_mesh": -0.02, "parting_C5–O6_Å": 1.51, "bonded": "C to 3 Mo; O to 4 Mo"}, "top": {"eV_against_the_top_on_the_structures_mesh": 0.0, "parting_C5–O6_Å": 1.68, "bonded": "C to 3 Mo; O to 4 Mo"}, "after": {"eV_against_the_top_on_the_structures_mesh": -0.95, "parting_C5–O6_Å": 2.74, "bonded": "C to 3 Mo; O to 4 Mo"}}, "at_the_top": {"bonds_to_the_slab_Å": {"C5–Mo(s)": [2.21, 2.31, 2.33], "O6–Mo(s)": [2.21, 2.22, 2.23, 2.38]}, "own_bonds_Å": {"C1–H2": 1.1, "C1–H3": 1.11, "C1–H4": 1.11, "C1–C5": 1.51, "C5–O6": 1.68}, "bader_charge_e": -1.44, "bader_charges_e": {"C1": 0.03, "H2": 0.02, "H3": -0.0, "H4": 0.0, "C5": -0.45, "O6": -1.04}, "work_function_eV": {"clean": 4.27, "with_it": 4.06}, "d_band_centre_of_the_bonded_atoms_when_clean_eV": -0.16, "largest_move_of_a_slab_atom_Å": 0.15, "wavenumbers_cm-1": "330i 102 150 181 231 262 306 319 455 943 981 1056 1332 1393 1419 2871 2920 2989", "structure_Å": "C1 0.00 0.00 2.47; H2 -0.02 -1.03 2.86; H3 0.89 0.50 2.90; H4 -0.89 0.53 2.85; C5 0.03 -0.05 0.97; O6 0.20 1.56 0.55; Mo(s) 0.47 -1.49 -0.66; Mo(s) -1.96 -0.84 0.05; Mo(s) 2.07 0.48 0.03; Mo(s) -0.44 1.03 -1.50; Mo(s) 1.37 3.00 -0.68; Mo(s) -1.25 3.37 -0.02"}}, "run_times": ["a search for a fragment's poses with the learned potential PET-MAD (90 atoms): 393 s on 16 vCPUs (Intel Xeon).", "a search for a step's saddles with the learned potential PET-MAD (90 atoms): 927 s on 16 vCPUs (AMD EPYC).", "rev-vdW-DF2 search for a saddle and its ends in our DFT code, with the learned potential PET-MAD choosing the steps, 2 runs (90 atoms): 633 to 1,076 s each on 16 vCPUs (AMD EPYC, Intel Xeon).", "rev-vdW-DF2 relaxation of a slab in our DFT code (84 atoms): 71 s on 16 vCPUs (Intel Xeon).", "rev-vdW-DF2 single point on a slab in our DFT code, with a search for lower electronic states, 3 runs (84 to 90 atoms): 73 to 670 s each on 16 vCPUs (AMD EPYC, Intel Xeon).", "r²SCAN+rVV10 single point on a slab in our DFT code, with a search for lower electronic states, 2 runs (84 to 90 atoms): 220 to 227 s each on 16 vCPUs (AMD EPYC).", "optB88-vdW single point on a slab in our DFT code, with a search for lower electronic states, 2 runs (84 to 90 atoms): 70 to 149 s each on 16 vCPUs (AMD EPYC, Intel Xeon).", "RPBE single point on a slab in our DFT code, with a search for lower electronic states, 2 runs (84 to 90 atoms): 80 to 112 s each on 16 vCPUs (AMD EPYC).", "searches for saddles and their ends with a learned potential, and not DFT (90 atoms): 17 s on one shared H100.", "rev-vdW-DF2 force constants of an adsorbate by finite differences in our DFT code (90 atoms): 1,032 s on 16 vCPUs (AMD EPYC)."]}